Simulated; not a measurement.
{"formula": "NaSrTbCl6", "space_group": "P-31c", "property": "band gap", "method": {"name": "HSE06, without phonons or spin–orbit coupling", "program": "our DFT code"}, "notes": ["Real 4f levels can lie within the gap, and absorb light below it.", "The remaining notes are on the crystal's structure and ground state.", "Tb is calculated as trivalent, with its 4f electrons held in the core, so their moment and levels are left out. Its PAW file is pslibrary's, regenerated with an added f projector that was set by agreement with VASP."], "structure": {"cell": {"a": 6.893, "c": 12.424}, "sites": [["Na", "2c", "1/3", "2/3", 0.25], ["Sr", "2b", 0, 0, 0], ["Tb", "2d", "2/3", "1/3", 0.25], ["Cl", "12i", 0.0114, 0.3555, 0.6291]], "relaxed_in": "r²SCAN+rVV10", "starting_structure": "a calculated one from the Alexandria database"}, "values": {"band_gap_eV": 6.58, "gap_type": "indirect", "valence_top_at": "Γ", "conduction_bottom_at": "M", "least_direct_gap_eV": 6.66, "least_direct_gap_at": "M"}, "ground_state": {"method": "r²SCAN+rVV10", "program": "our DFT code", "energy_above_hull_meV_per_atom": 30, "band_gap_eV": 5.67, "magnetic_order_without_4f_moments": "none"}, "notes_on_the_results": {"on_the_method": {"known_error": "In our tests on 19 halides to which it gave over 6 eV, HSE06 was 2 eV narrower than the measured gap on average."}}, "run_times": {"this_property": ["Our DFT code, HSE06 single point with band energies (18 atoms, 12 k-points, bands at 2 k-points): 67 s on 16 vCPUs (Intel Xeon)."]}}